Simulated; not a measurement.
{"material": "amorphous Y₀.₈Zr₀.₂O₁.₆ on GaSb", "family": "amorphous insulators on silicon, germanium and other cubic channels", "design": {"channel": "GaSb", "host": "Y", "guest": "Zr", "share": 0.2, "nitrogen": 0}, "what": "one periodic stack of amorphous Y₀.₈Zr₀.₂O₁.₆ and GaSb(001), with two interfaces", "formula": "Ga48Y44Zr11O100Sb40", "method": "A stack is periodic, with two abrupt interfaces on GaSb(001), and has no native oxide, interlayer, hydrogen or fixed charge. Both of the channel's faces end in Ga. The insulator has just enough extra anions to take the electrons of the faces' cut bonds. The insulator was melted and quenched between the faces by the learned potential PET-MAD, with every mass set to 25 u, under restraints that keep the channel whole, its back bonds free of anions, the anions apart and the film unpolarised. Then r²SCAN relaxed it for up to about eight steps at one k-point, with the channel's inner planes held, and lined up the two sides by the potentials at their atoms. The insulator's edges are medians over 6 cells of the glass alone, which PET-MAD quenched and r²SCAN relaxed. They are from PBE0 with 1/ε∞ of exact exchange, in one snapshot of PET-MAD's zero-point and 300 K vibrations. The channel's edges are HSE06's at r²SCAN's lattice, with the valence edge raised as spin–orbit coupling raises r²SCAN's. The code is our DFT code, but for the channel's lattice and spin–orbit shift and the glass's ε∞, which are VASP's.", "check_against_measurements": {"summary": "This method failed its check, against internal photoemission from one group on 12 channels and photoemission from seven groups on silicon. Between channels, a change in the insulator's conduction edge over the channel's valence edge was 0.68 eV off (root mean square), where 0.5 was allowed and predicting no change gives 0.70. A change of insulator was 0.69 eV off for electrons, against 0.64, and 0.87 for holes, against 0.92. Without silica, both were about twice as far off as predicting no change. Against internal photoemission, the conduction edges of insulators other than silica lay 0.5 eV too low on silicon, on average, and 0.5 eV too high on germanium. Barriers for holes were 0.7 eV too high on average, and Al₂O₃'s and HfO₂'s on silicon 0.9 to 2.3 eV too high. Nine of the alloy channels weren't compared, SiGe among them. The channel's gap, which the barrier for electrons subtracts, is unchecked, as are the density, the permittivity and the bonds.", "properties": {}}, "caveats": ["The potential feels no long-range field, and it sets where the ions near the interface end up, and so the interface's dipole. Melting eight pairs again in r²SCAN moved their mean barriers by up to 0.7 eV, and the standard errors leave that out.", "A stack has a gap if r²SCAN gives it over 0.3 eV at its one k-point. The others are averaged in, and the mean is unsound if they are the majority.", "By our own rule, a cell is partly crystallised if its cations' strongest Bragg peak is over half a perfect crystal's. Glassy ones have 0.15 to 0.4 of it, and some lie between.", "The hybrid's gaps of these glasses can miss those of real films by about 2 eV either way. Silica's is 9.9 eV against a measured 8.9 (Afanas'ev and Stesmans, 2000)."], "this_stack": {"electron_barrier_ev": 2.025, "hole_barrier_ev": 3.065, "r2scan_gap_at_one_k_point_ev": 1.09}, "mean_of_all_stacks": {"electron_barrier_ev": 1.98, "hole_barrier_ev": 3.11, "percent_with_a_gap": 100.0}, "partly_crystallised": false, "strongest_bragg_peak_of_the_cations": 0.242, "mean_atom_of_the_channel_faces": {"bonds_to_insulator_anions": 2.062, "bonds_to_insulator_cations": 0.062, "bonds_along_the_face": 0.0, "share_with_under_four_bonds": 0.0}, "largest_force_left_ev_angstrom": 0.072, "quench_ps": 13.8, "structure_from_learned_potential": {"lattice_angstrom": [[12.272, 0.0, 0.0], [0.0, 12.272, 0.0], [0.0, 0.0, 32.222]], "sites_fractional": [["Ga", 0.992, 0.9668, 0.4861], ["Ga", 0.2767, 0.2923, 0.4817], ["Ga", 0.9981, 0.4779, 0.4657], ["Ga", 0.2708, 0.7869, 0.4821], ["Ga", 0.4562, 0.982, 0.475], ["Ga", 0.7858, 0.2969, 0.477], ["Ga", 0.4773, 0.4809, 0.4811], ["Ga", 0.7699, 0.7979, 0.4809], ["Sb", 0.1403, 0.3728, 0.4233], ["Sb", 0.3642, 0.1352, 0.4307], ["Sb", 0.1262, 0.8773, 0.4302], ["Sb", 0.3744, 0.6319, 0.435], ["Sb", 0.6251, 0.382, 0.4304], ["Sb", 0.8849, 0.128, 0.4376], ["Sb", 0.619, 0.8826, 0.4311], ["Sb", 0.8763, 0.6393, 0.4288], ["Ga", 0.9998, 0.245, 0.382], ["Ga", 0.2473, 0.0039, 0.3816], ["Ga", 0.0055, 0.7553, 0.3806], ["Ga", 0.2576, 0.5116, 0.3805], ["Ga", 0.5018, 0.2516, 0.3826], ["Ga", 0.7545, 0.0086, 0.3845], ["Ga", 0.502, 0.7476, 0.3829], ["Ga", 0.7505, 0.505, 0.382], ["Sb", 0.125, 0.125, 0.3333], ["Sb", 0.375, 0.375, 0.3333], ["Sb", 0.125, 0.625, 0.3333], ["Sb", 0.375, 0.875, 0.3333], ["Sb", 0.625, 0.125, 0.3333], ["Sb", 0.875, 0.375, 0.3333], ["Sb", 0.625, 0.625, 0.3333], ["Sb", 0.875, 0.875, 0.3333], ["Ga", 0.0, 0.0, 0.2856], ["Ga", 0.25, 0.25, 0.2856], ["Ga", 0.0, 0.5, 0.2856], ["Ga", 0.25, 0.75, 0.2856], ["Ga", 0.5, 0.0, 0.2856], ["Ga", 0.75, 0.25, 0.2856], ["Ga", 0.5, 0.5, 0.2856], ["Ga", 0.75, 0.75, 0.2856], ["Sb", 0.125, 0.375, 0.238], ["Sb", 0.375, 0.125, 0.238], ["Sb", 0.125, 0.875, 0.238], ["Sb", 0.375, 0.625, 0.238], ["Sb", 0.625, 0.375, 0.238], ["Sb", 0.875, 0.125, 0.238], ["Sb", 0.625, 0.875, 0.238], ["Sb", 0.875, 0.625, 0.238], ["Ga", 0.0, 0.25, 0.1904], ["Ga", 0.25, 0.0, 0.1904], ["Ga", 0.0, 0.75, 0.1904], ["Ga", 0.25, 0.5, 0.1904], ["Ga", 0.5, 0.25, 0.1904], ["Ga", 0.75, 0.0, 0.1904], ["Ga", 0.5, 0.75, 0.1904], ["Ga", 0.75, 0.5, 0.1904], ["Sb", 0.125, 0.125, 0.1428], ["Sb", 0.375, 0.375, 0.1428], ["Sb", 0.125, 0.625, 0.1428], ["Sb", 0.375, 0.875, 0.1428], ["Sb", 0.625, 0.125, 0.1428], ["Sb", 0.875, 0.375, 0.1428], ["Sb", 0.625, 0.625, 0.1428], ["Sb", 0.875, 0.875, 0.1428], ["Ga", 0.0088, 0.9942, 0.0936], ["Ga", 0.2521, 0.2456, 0.0941], ["Ga", 0.9996, 0.5045, 0.095], ["Ga", 0.2472, 0.7518, 0.0938], ["Ga", 0.5011, 0.0073, 0.0918], ["Ga", 0.7506, 0.2463, 0.0955], ["Ga", 0.5047, 0.4948, 0.0963], ["Ga", 0.7484, 0.7512, 0.0961], ["Sb", 0.1364, 0.3832, 0.0486], ["Sb", 0.3788, 0.1349, 0.0386], ["Sb", 0.1212, 0.8638, 0.0414], ["Sb", 0.3958, 0.6369, 0.0499], ["Sb", 0.5994, 0.3443, 0.051], ["Sb", 0.889, 0.1312, 0.0477], ["Sb", 0.6466, 0.89, 0.0452], ["Sb", 0.8631, 0.6223, 0.0488], ["Ga", 0.9687, 0.2991, 0.0033], ["Ga", 0.2805, 0.9682, 0.9995], ["Ga", 0.9645, 0.7546, 0.9941], ["Ga", 0.2982, 0.4929, 0.0045], ["Ga", 0.4634, 0.2783, 0.9757], ["Ga", 0.8051, 0.982, 0.9966], ["Ga", 0.511, 0.7791, 0.0009], ["Ga", 0.7316, 0.4681, 0.0136], ["Y", 0.0681, 0.1031, 0.8265], ["Y", 0.7381, 0.0614, 0.6355], ["Y", 0.0683, 0.5757, 0.7328], ["O", 0.7986, 0.9554, 0.6909], ["Zr", 0.3707, 0.6626, 0.7304], ["Zr", 0.5806, 0.5423, 0.6764], ["O", 0.67, 0.6468, 0.6356], ["O", 0.9405, 0.6833, 0.5767], ["O", 0.3945, 0.2514, 0.5752], ["O", 0.4002, 0.361, 0.5036], ["O", 0.0736, 0.001, 0.5326], ["Y", 0.6871, 0.0367, 0.83], ["Y", 0.7877, 0.3345, 0.6876], ["O", 0.5973, 0.3767, 0.6874], ["Y", 0.6577, 0.8125, 0.6705], ["Y", 0.8254, 0.0893, 0.7378], ["O", 0.2086, 0.6877, 0.732], ["O", 0.1946, 0.758, 0.5294], ["O", 0.0336, 0.2782, 0.9517], ["O", 0.7865, 0.0582, 0.9473], ["Y", 0.8663, 0.5897, 0.5275], ["O", 0.3498, 0.5389, 0.7891], ["O", 0.6151, 0.3686, 0.8187], ["Y", 0.8585, 0.5907, 0.6366], ["O", 0.1967, 0.5957, 0.855], ["Y", 0.3539, 0.076, 0.8981], ["O", 0.7947, 0.5846, 0.8815], ["O", 0.581, 0.3577, 0.5848], ["O", 0.3842, 0.8554, 0.9902], ["O", 0.8775, 0.8811, 0.5072], ["O", 0.3657, 0.9702, 0.6042], ["O", 0.9737, 0.1317, 0.8881], ["O", 0.6082, 0.5625, 0.7705], ["Zr", 0.3122, 0.353, 0.698], ["O", 0.582, 0.8981, 0.8172], ["Y", 0.5485, 0.2536, 0.6401], ["Zr", 0.7645, 0.2947, 0.8112], ["Y", 0.372, 0.6499, 0.8423], ["O", 0.5383, 0.6887, 0.7056], ["Y", 0.0958, 0.0792, 0.6993], ["O", 0.8149, 0.9743, 0.7891], ["O", 0.1512, 0.0448, 0.6141], ["O", 0.584, 0.1088, 0.597], ["Y", 0.0154, 0.1149, 0.5805], ["O", 0.8812, 0.0144, 0.5982], ["Y", 0.2162, 0.9155, 0.5687], ["Y", 0.0073, 0.3097, 0.7606], ["Y", 0.1267, 0.6017, 0.9194], ["O", 0.7197, 0.2666, 0.5272], ["Y", 0.1213, 0.6358, 0.5717], ["O", 0.0678, 0.4837, 0.6047], ["O", 0.5775, 0.2604, 0.9395], ["O", 0.9782, 0.644, 0.9563], ["Zr", 0.9849, 0.3004, 0.8882], ["O", 0.3078, 0.8141, 0.8511], ["O", 0.0044, 0.4787, 0.8946], ["O", 0.8088, 0.4608, 0.8053], ["O", 0.0165, 0.1144, 0.7612], ["O", 0.8338, 0.3513, 0.9014], ["Y", 0.7455, 0.2265, 0.9332], ["O", 0.1844, 0.2579, 0.7916], ["Y", 0.215, 0.4288, 0.8248], ["Y", 0.3387, 0.8134, 0.9253], ["O", 0.1739, 0.2939, 0.5219], ["Y", 0.3892, 0.9558, 0.6731], ["O", 0.4174, 0.5054, 0.7104], ["Y", 0.0502, 0.3607, 0.6593], ["Zr", 0.5116, 0.5564, 0.9394], ["O", 0.5048, 0.5275, 0.5342], ["O", 0.194, 0.7704, 0.6124], ["O", 0.5483, 0.6871, 0.8505], ["O", 0.1204, 0.2655, 0.6044], ["Y", 0.5232, 0.9435, 0.5734], ["O", 0.9322, 0.2829, 0.5609], ["O", 0.871, 0.419, 0.4902], ["O", 0.2053, 0.2291, 0.6834], ["Y", 0.3646, 0.684, 0.6136], ["O", 0.6876, 0.1585, 0.6932], ["Y", 0.9116, 0.9704, 0.9073], ["O", 0.2618, 0.9864, 0.943], ["O", 0.3612, 0.2318, 0.9329], ["O", 0.2131, 0.4866, 0.9576], ["O", 0.1555, 0.3193, 0.8789], ["Zr", 0.8981, 0.8085, 0.7026], ["Y", 0.8719, 0.8194, 0.8158], ["Y", 0.6098, 0.6309, 0.5721], ["O", 0.9822, 0.7154, 0.8532], ["O", 0.7491, 0.695, 0.8092], ["O", 0.0223, 0.9113, 0.7017], ["O", 0.9509, 0.4432, 0.7151], ["O", 0.8397, 0.3729, 0.987], ["O", 0.7367, 0.7236, 0.531], ["Y", 0.2061, 0.3173, 0.9416], ["O", 0.8281, 0.277, 0.754], ["Y", 0.9427, 0.5534, 0.8382], ["Y", 0.5481, 0.211, 0.541], ["O", 0.5508, 0.9452, 0.7013], ["Zr", 0.3368, 0.19, 0.8005], ["Y", 0.6085, 0.8193, 0.8862], ["O", 0.9422, 0.2731, 0.8259], ["Y", 0.2825, 0.1769, 0.6211], ["O", 0.7406, 0.2462, 0.6255], ["O", 0.043, 0.5215, 0.5206], ["O", 0.2322, 0.9629, 0.6983], ["Y", 0.7926, 0.5826, 0.7521], ["Y", 0.84, 0.8462, 0.5809], ["O", 0.2902, 0.541, 0.5798], ["Y", 0.1315, 0.8006, 0.8546], ["O", 0.5404, 0.4747, 0.8895], ["O", 0.7452, 0.7553, 0.7268], ["O", 0.6728, 0.5274, 0.9647], ["O", 0.4048, 0.2791, 0.7459], ["O", 0.4864, 0.5448, 0.621], ["O", 0.1645, 0.7752, 0.9183], ["O", 0.8749, 0.4071, 0.6329], ["O", 0.7037, 0.198, 0.8648], ["O", 0.0044, 0.6816, 0.6798], ["O", 0.4625, 0.927, 0.8922], ["Y", 0.1615, 0.8027, 0.681], ["Y", 0.485, 0.4281, 0.7728], ["O", 0.6769, 0.9001, 0.6069], ["O", 0.4253, 0.4319, 0.9754], ["Y", 0.6029, 0.7503, 0.7734], ["O", 0.7715, 0.9044, 0.8731], ["O", 0.4909, 0.7635, 0.5808], ["O", 0.9002, 0.8797, 0.9707], ["O", 0.349, 0.7616, 0.6762], ["O", 0.9621, 0.2152, 0.6871], ["O", 0.5339, 0.044, 0.5172], ["O", 0.8366, 0.7771, 0.6456], ["O", 0.7486, 0.5234, 0.6913], ["O", 0.1774, 0.443, 0.7028], ["O", 0.4605, 0.136, 0.8461], ["O", 0.7674, 0.5154, 0.5732], ["O", 0.377, 0.6339, 0.9151], ["O", 0.3719, 0.3545, 0.6413], ["O", 0.4182, 0.7616, 0.7779], ["O", 0.3833, 0.3376, 0.8281], ["Y", 0.5401, 0.1168, 0.7287], ["Y", 0.6637, 0.5474, 0.8411], ["Y", 0.5263, 0.2919, 0.8708], ["O", 0.4004, 0.0591, 0.7685], ["Zr", 0.7796, 0.3461, 0.5809], ["Zr", 0.4142, 0.4263, 0.5787], ["O", 0.017, 0.9372, 0.8471], ["O", 0.4287, 0.1381, 0.6708], ["O", 0.9402, 0.6983, 0.7609], ["O", 0.3555, 0.9, 0.5061], ["Y", 0.4092, 0.9283, 0.8153], ["O", 0.6739, 0.1538, 0.7803], ["Y", 0.852, 0.518, 0.9357], ["O", 0.0635, 0.4716, 0.7921], ["O", 0.5507, 0.7316, 0.9472], ["O", 0.2506, 0.0708, 0.8393], ["Zr", 0.0703, 0.3709, 0.5587]]}, "structure_after_r2scan": {"lattice_angstrom": [[12.272, 0.0, 0.0], [0.0, 12.272, 0.0], [0.0, 0.0, 32.222]], "sites_fractional": [["Ga", 0.9873, 0.9591, 0.4855], ["Ga", 0.2701, 0.2857, 0.4799], ["Ga", 0.9938, 0.4724, 0.4642], ["Ga", 0.2665, 0.7792, 0.4813], ["Ga", 0.4545, 0.9728, 0.4739], ["Ga", 0.7804, 0.2891, 0.476], ["Ga", 0.4716, 0.4744, 0.4801], ["Ga", 0.766, 0.7885, 0.4795], ["Sb", 0.1381, 0.3711, 0.4217], ["Sb", 0.3635, 0.1299, 0.4308], ["Sb", 0.1242, 0.8742, 0.4298], ["Sb", 0.3724, 0.628, 0.4346], ["Sb", 0.6221, 0.3788, 0.4301], ["Sb", 0.8834, 0.1236, 0.4376], ["Sb", 0.6174, 0.8778, 0.4302], ["Sb", 0.8754, 0.6355, 0.4278], ["Ga", 0.9978, 0.2421, 0.3818], ["Ga", 0.2453, 0.0019, 0.3815], ["Ga", 0.0042, 0.7535, 0.3801], ["Ga", 0.2559, 0.5103, 0.38], ["Ga", 0.4997, 0.2488, 0.3825], ["Ga", 0.7529, 0.0066, 0.3845], ["Ga", 0.4999, 0.7445, 0.3825], ["Ga", 0.7478, 0.5027, 0.3818], ["Sb", 0.125, 0.125, 0.3333], ["Sb", 0.375, 0.375, 0.3333], ["Sb", 0.125, 0.625, 0.3333], ["Sb", 0.375, 0.875, 0.3333], ["Sb", 0.625, 0.125, 0.3333], ["Sb", 0.875, 0.375, 0.3333], ["Sb", 0.625, 0.625, 0.3333], ["Sb", 0.875, 0.875, 0.3333], ["Ga", 0.0, 0.0, 0.2856], ["Ga", 0.25, 0.25, 0.2856], ["Ga", 0.0, 0.5, 0.2856], ["Ga", 0.25, 0.75, 0.2856], ["Ga", 0.5, 0.0, 0.2856], ["Ga", 0.75, 0.25, 0.2856], ["Ga", 0.5, 0.5, 0.2856], ["Ga", 0.75, 0.75, 0.2856], ["Sb", 0.125, 0.375, 0.238], ["Sb", 0.375, 0.125, 0.238], ["Sb", 0.125, 0.875, 0.238], ["Sb", 0.375, 0.625, 0.238], ["Sb", 0.625, 0.375, 0.238], ["Sb", 0.875, 0.125, 0.238], ["Sb", 0.625, 0.875, 0.238], ["Sb", 0.875, 0.625, 0.238], ["Ga", 0.0, 0.25, 0.1904], ["Ga", 0.25, 0.0, 0.1904], ["Ga", 0.0, 0.75, 0.1904], ["Ga", 0.25, 0.5, 0.1904], ["Ga", 0.5, 0.25, 0.1904], ["Ga", 0.75, 0.0, 0.1904], ["Ga", 0.5, 0.75, 0.1904], ["Ga", 0.75, 0.5, 0.1904], ["Sb", 0.125, 0.125, 0.1428], ["Sb", 0.375, 0.375, 0.1428], ["Sb", 0.125, 0.625, 0.1428], ["Sb", 0.375, 0.875, 0.1428], ["Sb", 0.625, 0.125, 0.1428], ["Sb", 0.875, 0.375, 0.1428], ["Sb", 0.625, 0.625, 0.1428], ["Sb", 0.875, 0.875, 0.1428], ["Ga", 0.0107, 0.9921, 0.0932], ["Ga", 0.2522, 0.2439, 0.0935], ["Ga", 0.9999, 0.504, 0.0949], ["Ga", 0.2494, 0.7489, 0.0933], ["Ga", 0.503, 0.0063, 0.091], ["Ga", 0.7514, 0.2445, 0.0953], ["Ga", 0.5064, 0.492, 0.096], ["Ga", 0.7486, 0.7506, 0.0958], ["Sb", 0.1337, 0.3798, 0.0479], ["Sb", 0.376, 0.1287, 0.0376], ["Sb", 0.1199, 0.8572, 0.0407], ["Sb", 0.396, 0.6307, 0.0486], ["Sb", 0.5984, 0.3393, 0.0505], ["Sb", 0.8882, 0.1265, 0.0472], ["Sb", 0.6451, 0.8859, 0.0438], ["Sb", 0.8596, 0.6173, 0.0484], ["Ga", 0.9677, 0.2928, 0.0022], ["Ga", 0.28, 0.9591, 0.9988], ["Ga", 0.9615, 0.7452, 0.9933], ["Ga", 0.2958, 0.4867, 0.0035], ["Ga", 0.4584, 0.2695, 0.9739], ["Ga", 0.8057, 0.9762, 0.996], ["Ga", 0.5098, 0.7712, 0.9994], ["Ga", 0.7309, 0.4622, 0.0126], ["Y", 0.0623, 0.0897, 0.8235], ["Y", 0.7333, 0.0491, 0.6338], ["Y", 0.0616, 0.5609, 0.7301], ["O", 0.7923, 0.9432, 0.689], ["Zr", 0.3645, 0.6486, 0.73], ["Zr", 0.5745, 0.5304, 0.675], ["O", 0.6644, 0.6339, 0.6343], ["O", 0.9346, 0.6719, 0.575], ["O", 0.3831, 0.2392, 0.5702], ["O", 0.3899, 0.3585, 0.502], ["O", 0.0684, 0.9897, 0.5327], ["Y", 0.6867, 0.0246, 0.8288], ["Y", 0.7848, 0.3229, 0.6858], ["O", 0.5923, 0.3658, 0.6875], ["Y", 0.6507, 0.7994, 0.6681], ["Y", 0.8222, 0.0763, 0.7356], ["O", 0.2018, 0.673, 0.7308], ["O", 0.1902, 0.7488, 0.5284], ["O", 0.0316, 0.2672, 0.9505], ["O", 0.7865, 0.0492, 0.9458], ["Y", 0.8587, 0.5797, 0.5258], ["O", 0.3463, 0.5284, 0.787], ["O", 0.6093, 0.3563, 0.8163], ["Y", 0.8537, 0.5787, 0.6345], ["O", 0.1964, 0.5801, 0.8542], ["Y", 0.3455, 0.0673, 0.8966], ["O", 0.7915, 0.5703, 0.8787], ["O", 0.5734, 0.3428, 0.5841], ["O", 0.3825, 0.8462, 0.9881], ["O", 0.8731, 0.8722, 0.5057], ["O", 0.3546, 0.9672, 0.6028], ["O", 0.9729, 0.1185, 0.8858], ["O", 0.6006, 0.5526, 0.769], ["Zr", 0.3064, 0.3394, 0.6954], ["O", 0.5782, 0.8893, 0.8159], ["Y", 0.5459, 0.24, 0.6409], ["Zr", 0.7586, 0.2818, 0.8086], ["Y", 0.3693, 0.637, 0.8416], ["O", 0.5305, 0.6755, 0.7037], ["Y", 0.0886, 0.0653, 0.6936], ["O", 0.814, 0.9635, 0.7878], ["O", 0.1383, 0.0327, 0.6159], ["O", 0.5761, 0.097, 0.5963], ["Y", 0.0074, 0.1047, 0.5796], ["O", 0.8742, 0.0019, 0.5961], ["Y", 0.2069, 0.9028, 0.5688], ["Y", 0.0034, 0.2958, 0.7589], ["Y", 0.1206, 0.5923, 0.9176], ["O", 0.7122, 0.2574, 0.5256], ["Y", 0.1158, 0.6227, 0.5699], ["O", 0.0615, 0.4704, 0.6024], ["O", 0.5727, 0.2511, 0.9377], ["O", 0.9724, 0.6364, 0.9544], ["Zr", 0.982, 0.287, 0.8871], ["O", 0.3041, 0.8005, 0.8499], ["O", 0.0007, 0.4674, 0.8933], ["O", 0.8022, 0.449, 0.8025], ["O", 0.0098, 0.1032, 0.7578], ["O", 0.8323, 0.3393, 0.9011], ["Y", 0.74, 0.2149, 0.9311], ["O", 0.1769, 0.243, 0.7908], ["Y", 0.2107, 0.4172, 0.8228], ["Y", 0.3315, 0.8046, 0.9236], ["O", 0.1601, 0.2821, 0.5171], ["Y", 0.3816, 0.9416, 0.672], ["O", 0.4105, 0.4919, 0.7083], ["Y", 0.046, 0.3468, 0.6562], ["Zr", 0.5087, 0.547, 0.9383], ["O", 0.4996, 0.5174, 0.5337], ["O", 0.1874, 0.7572, 0.6115], ["O", 0.5447, 0.6783, 0.8497], ["O", 0.1174, 0.253, 0.6005], ["Y", 0.5145, 0.9333, 0.5727], ["O", 0.9237, 0.2709, 0.5596], ["O", 0.8671, 0.4105, 0.4886], ["O", 0.1981, 0.217, 0.6801], ["Y", 0.3574, 0.6674, 0.6141], ["O", 0.6794, 0.1458, 0.6913], ["Y", 0.9101, 0.9588, 0.9062], ["O", 0.2581, 0.9769, 0.9424], ["O", 0.3567, 0.2246, 0.9305], ["O", 0.2081, 0.4811, 0.9569], ["O", 0.1515, 0.3097, 0.8778], ["Zr", 0.8915, 0.7946, 0.7004], ["Y", 0.8678, 0.8066, 0.8144], ["Y", 0.6027, 0.6216, 0.5713], ["O", 0.9818, 0.6992, 0.8486], ["O", 0.7427, 0.6847, 0.8071], ["O", 0.0154, 0.8972, 0.6997], ["O", 0.9487, 0.4254, 0.712], ["O", 0.8408, 0.3692, 0.9866], ["O", 0.7298, 0.7149, 0.5297], ["Y", 0.203, 0.3121, 0.9403], ["O", 0.8239, 0.2638, 0.7516], ["Y", 0.9373, 0.5367, 0.8363], ["Y", 0.5423, 0.1977, 0.5403], ["O", 0.543, 0.9285, 0.7011], ["Zr", 0.3307, 0.1779, 0.7989], ["Y", 0.6034, 0.8105, 0.8852], ["O", 0.9354, 0.2616, 0.8244], ["Y", 0.2789, 0.163, 0.6184], ["O", 0.7346, 0.2339, 0.6241], ["O", 0.0378, 0.5124, 0.5191], ["O", 0.2253, 0.9497, 0.6968], ["Y", 0.7844, 0.5726, 0.7504], ["Y", 0.8333, 0.8348, 0.579], ["O", 0.2844, 0.5273, 0.5785], ["Y", 0.128, 0.7893, 0.8515], ["O", 0.5335, 0.466, 0.8874], ["O", 0.7372, 0.7449, 0.7248], ["O", 0.67, 0.5168, 0.9631], ["O", 0.3937, 0.2677, 0.7443], ["O", 0.4808, 0.5314, 0.6197], ["O", 0.1575, 0.7663, 0.9153], ["O", 0.8678, 0.3961, 0.6305], ["O", 0.6989, 0.1877, 0.8631], ["O", 0.9981, 0.6666, 0.6773], ["O", 0.4553, 0.9175, 0.8904], ["Y", 0.1551, 0.7884, 0.68], ["Y", 0.4791, 0.4149, 0.7703], ["O", 0.6703, 0.8893, 0.6054], ["O", 0.4215, 0.4237, 0.9739], ["Y", 0.5965, 0.7422, 0.7715], ["O", 0.7689, 0.8926, 0.8718], ["O", 0.4828, 0.7542, 0.5837], ["O", 0.8994, 0.8723, 0.9704], ["O", 0.3407, 0.7493, 0.6756], ["O", 0.9538, 0.1994, 0.6819], ["O", 0.5321, 0.0308, 0.5168], ["O", 0.8295, 0.7647, 0.6435], ["O", 0.7446, 0.5118, 0.6897], ["O", 0.173, 0.4312, 0.6994], ["O", 0.4523, 0.1262, 0.8449], ["O", 0.759, 0.5044, 0.571], ["O", 0.3748, 0.6262, 0.9146], ["O", 0.3694, 0.3365, 0.6389], ["O", 0.4126, 0.75, 0.7767], ["O", 0.3773, 0.327, 0.826], ["Y", 0.536, 0.0974, 0.7277], ["Y", 0.658, 0.5368, 0.8391], ["Y", 0.5195, 0.2819, 0.8691], ["O", 0.3944, 0.0467, 0.7676], ["Zr", 0.7711, 0.3353, 0.5795], ["Zr", 0.4084, 0.4123, 0.5768], ["O", 0.0112, 0.9236, 0.8451], ["O", 0.4251, 0.1228, 0.6704], ["O", 0.9321, 0.6865, 0.7573], ["O", 0.3551, 0.889, 0.5045], ["Y", 0.4041, 0.918, 0.8151], ["O", 0.6709, 0.1402, 0.7788], ["Y", 0.8483, 0.5078, 0.9342], ["O", 0.0588, 0.4585, 0.7897], ["O", 0.5514, 0.7222, 0.9462], ["O", 0.2443, 0.0561, 0.8374], ["Zr", 0.0617, 0.3585, 0.5556]]}, "definitions": "The barrier for holes is the channel's valence edge less the insulator's, and that for electrons is the insulator's conduction edge less the channel's. By our own rule, the glass's valence edge passes over one filled level for every 20 anions, which in oxides usually puts it 0.2 to 0.7 eV under the highest, and with nitrogen can put it further. Its conduction edge passes over up to as many empty levels that are spread over fewer than ten atoms.", "run_times": ["r²SCAN and HSE06 on the channel's crystal in our DFT code (8 atoms): 64 s on 16 vCPUs (AMD EPYC).", "melt, quench and vibrations of the glass with PET-MAD, 6 runs (104 atoms): 812 to 2,100 s each on 4 vCPUs (AMD EPYC, Intel Xeon).", "r²SCAN relaxation of the glass in our DFT code, 6 runs (104 atoms): 89 to 534 s each on 16 vCPUs (AMD EPYC).", "levels of the glass in our DFT code, once with HSE06 and twice with dielectric-dependent PBE0, 6 runs (104 atoms): 220 to 393 s each on 16 vCPUs (AMD EPYC).", "melt and quench of the insulator on the channel with PET-MAD, 10 runs (243 atoms): 557 to 1,540 s each on 16 vCPUs (AMD EPYC, Intel Xeon).", "r²SCAN relaxation of the stack in our DFT code, 10 runs (243 atoms): 307 to 1,612 s each on 16 vCPUs (AMD EPYC, Intel Xeon)."]}